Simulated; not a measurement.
{"formula": "RbAuBr3", "space_group": "C2/m", "property": "refractive index and optical absorption", "method": {"name": "r²SCAN+rVV10 by independent particles, moved to HSE06's gap, without excitons, local fields, phonons or spin–orbit coupling", "program": "dft", "known_error": "In our tests on 54 crystals with direct gaps over 1.2 eV, it missed the refractive index measured below the gap by 3% on average, while Abbe numbers were about a quarter too high, and absorption near the edge was often only half the measured."}, "notes": ["If p, d or f levels of Au form a band edge, spin–orbit coupling mixes them, which can shrink the spread between polarisations.", "Coordinates of k are in the reciprocal axes of the conventional cell."], "caution": "The crystal's structure or ground state is in some doubt; see the notes after the results.", "values": {"refractive_index_at_long_wavelengths": 2.94, "electronic_permittivity": 9.11, "refractive_index_at_589_nm": 1.81, "refractive_index_at_589_nm_by_polarisation": {"along b": 1.3, "at 6° from c": 1.87, "nearly perpendicular to the bc plane": 2.24}, "birefringence_at_long_wavelengths": 1.574, "birefringence_at_589_nm": 0.945, "abbe_number": null, "onset_of_direct_absorption_at_1_per_μm_eV": 0.86, "onset_above_band_gap_eV": 0.09, "onset_of_direct_absorption_at_10_per_μm_eV": 1.11, "direct_absorption_at_589_nm_per_μm": 33, "efficiency_of_an_ideal_solar_cell_0.5_μm_thick_by_direct_absorption_percent": 23.3}, "structure": {"cell": {"a": 12.751, "b": 7.342, "c": 8.022, "beta": 120.32}, "sites": [["Rb", "4i", 0.2656, 0, 0.7676], ["Au", "2a", 0, 0, 0], ["Au", "2d", 0, 0.5, 0.5], ["Br", "4i", 0.279, 0, 0.3467], ["Br", "8j", 0.0308, 0.2382, 0.8082]], "relaxed_in": "r²SCAN+rVV10", "starting_structure": "a measured one from the Crystallography Open Database"}, "ground_state": {"method": "r²SCAN+rVV10", "program": "dft", "energy_above_hull_meV_per_atom": 0, "magnetic_order": "none"}, "notes_on_the_results": {"notes": ["Every transition is moved up by 0.35 eV, which makes the least direct gap 0.86 eV, as in HSE06. The band gap in HSE06 is 0.77 eV, and without phonons nothing is absorbed between the two.", "The transition across r²SCAN+rVV10's least direct gap, at a point near k = (0, 0.47, 0), is allowed: its Kane energy 2|p|²/m is 2.96 eV, as a mean over polarisations.", "Some polarisation reaches 1 per μm at 0.86 eV, and at 1.66 eV all of them do, a spread of 0.80 eV. The first polarisation lies along c and the last perpendicular to the bc plane, 90° apart.", "Up to 8 eV, the mean ε₂, smoothed, has peaks of 12 at 1.8 eV and 2.9 at 5.2 eV.", "Light of 589 nm lies above the direct gap, so the index there is the real part of a complex one, which we haven't tested and which can change fast with the wavelength. The mean index doesn't rise from 656 nm to 486, where it is 2.09 and 1.46, so it has no Abbe number.", "The mean indices, the absorption, its onsets and the efficiency are from n and k averaged over the three principal polarisations, whose permittivities are the eigenvalues of the complex tensor. The electronic permittivity is the mean of those eigenvalues in the static limit, and so needn't be the mean index squared. At 589 nm the three polarisations have indices of 1.30, 1.92 and 2.21, and coefficients 4πk/λ of 54, 43 and 2.9 per μm. The principal polarisations aren't all linear here, so their indices differ from those of linear ones, which give the birefringence. The onsets that are given for single polarisations are for linear ones, which needn't be these. Where the polarisations differ much, a real film or powder can be far from their mean, depending on its grains' size and orientation. Strong transitions at lower photon energies push at least one polarisation's ε₁ near or below zero there. Local fields and those transitions' lifetimes would move and weaken that resonance, so the values at this wavelength are only rough.", "Sunlight (AM1.5G) offers 56.5 mA/cm² above the band gap of 0.77 eV, of which a film 500 nm thick on a mirror, with no reflection at its front, absorbs 52.1 by direct transitions. With only the radiative loss of a perfect absorber with that gap, a film's efficiency would be 23.3%.", "The onsets share the error of HSE06's gap. In our one test on a compound with trivalent Cu, Ag or Au, the mixed-valent AgO, HSE06's gap was a few tenths of an eV narrower than the measured one. But that measurement is probably of its wider, direct gap, so the test may show no error. HSE06 often overstates other metals' gaps between d levels.", "The remaining notes are on the crystal's structure and ground state.", "In r²SCAN+rVV10, a gap as narrow as this crystal's is often half the real one, or less."]}, "run_times": {"this_property": ["HSE06 single point with band energies (10 atoms, 48 k-points, bands at 7 k-points): 30 s on 16 vCPUs (AMD EPYC).", "r²SCAN+rVV10 single point with independent-particle optics, 2 runs (10 atoms, 120 k-points): 14 s (1 k-point for the optics, 17 empty bands) and 3.6 min (57 empty bands) on 16 vCPUs (AMD EPYC).", "Together these used 70 vCPU-minutes."]}}